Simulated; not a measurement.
{"formula": "C2H3O7PU", "space_group": "P2_1/c", "property": "orbital make-up of the electronic states", "method": {"name": "r²SCAN+rVV10, with Löwdin's projections of the states", "program": "our DFT code", "known_error": "In our tests on 61 crystals, our DFT code and VASP agreed within 0.05 eV on a centre and 1 point on a share nine times in ten, but another choice of orbitals often changes a share by 10 to 60% of itself, and typically moves a centre by 0.1 eV, or by 0.3 for an early metal's d and 0.7 for a metal's p."}, "notes": ["Our DFT code projects the states on free atoms' orbitals, made orthogonal by Löwdin's method, and our own script averages over energy, so counts and shares are approximate.", "A shell's centre is the mean energy of the middle 80% of its filled states, over all its element's atoms, and its marks are the means around their 10% and 90% points. Its count includes its share of the bonds, so a formally empty shell has one too.", "What a shell has below the lowest energy that is counted, as in the 2s bands of N, O and F, is left out, so its count can be short.", "Energies are from the valence-band top, and states are counted down to −12 eV. A shell may have gaps between its marks, so its centre is a mean and needn't be a level. Weight in a distant band can pull a mark far out, and the centre too.", "In reality the 5f states of U are much changed by spin–orbit coupling and by correlation, which are left out, so their figures are only a rough guide.", "The shares of the highest filled and the lowest empty state are means over any states that are degenerate with them. Those within 0.3 eV can differ, since a flatter band nearby can outweigh that state.", "The rest of the states lies in shells that aren't named, such as most elements' outer s, or in no orbital, as between the atoms. Most metals' empty p shells aren't projected on, so their neighbours' counts and shares take in part of that weight.", "The d shell of U is wide enough to take in part of the neighbours' states, so its weight in the filled states can be too high.", "The remaining notes are on the crystal's structure and ground state.", "Where empty 5f levels set the gap, that in r²SCAN+rVV10 can be far narrower than a hybrid functional's, and we haven't tested it against measurement.", "With spin–orbit coupling a gap in r²SCAN+rVV10 is usually too narrow, so it needn't be nearer the real one than the gap without."], "caution": "The crystal's structure or ground state is in some doubt; see the notes after the results.", "structure": {"cell": {"a": 6.679, "b": 7.118, "c": 13.97, "beta": 103.78}, "sites": [["U", "4e", 0.1452, 0.1681, 0.2375], ["H", "4e", 0.1077, 0.6228, 0.0441], ["H", "4e", 0.3433, 0.4967, 0.0683], ["H", "4e", 0.5007, 0.6293, 0.4422], ["C", "4e", 0.2717, 0.6294, 0.0812], ["C", "4e", 0.3658, 0.7084, 0.539], ["P", "4e", 0.2924, 0.6674, 0.2105], ["O", "4e", 0.0535, 0.2036, 0.1092], ["O", "4e", 0.1552, 0.6651, 0.7247], ["O", "4e", 0.1877, 0.5017, 0.2508], ["O", "4e", 0.2258, 0.1392, 0.3668], ["O", "4e", 0.379, 0.5533, 0.5787], ["O", "4e", 0.4301, 0.7547, 0.9599], ["O", "4e", 0.4846, 0.1957, 0.2362]], "relaxed_in": "r²SCAN+rVV10", "starting_structure": "a measured one from the Crystallography Open Database"}, "values": {"filled_shells": {"U 6d": {"electrons_per_atom": 1.7, "centre_eV": -3.4, "lower_mark_eV": -6.0, "upper_mark_eV": -2.1}, "U 5f": {"electrons_per_atom": 2.6, "centre_eV": -1.65, "lower_mark_eV": -3.9, "upper_mark_eV": -0.4}, "H 1s": {"electrons_per_atom": 0.5, "centre_eV": -5.07, "lower_mark_eV": -9.0, "upper_mark_eV": -2.3}, "C 2p": {"electrons_per_atom": 2.5, "centre_eV": -4.47, "lower_mark_eV": -7.2, "upper_mark_eV": -1.4}, "P 3p": {"electrons_per_atom": 1.2, "centre_eV": -5.15, "lower_mark_eV": -6.9, "upper_mark_eV": -3.1}, "O 2p": {"electrons_per_atom": 4.6, "centre_eV": -2.76, "lower_mark_eV": -6.4, "upper_mark_eV": -0.7}}, "shares_within_0.3_eV_of_the_valence_band_top_percent": {"O 2p": 80, "C 2p": 9, "U 5f": 7, "H 1s": 1, "the rest": 4}, "shares_within_0.3_eV_of_the_conduction_band_bottom_percent": {"U 5f": 97, "O 2p": 2, "the rest": 1}, "shares_of_the_highest_filled_state_percent": {"O 2p": 84, "C 2p": 12, "H 1s": 1, "U 5f": 1, "the rest": 2}, "shares_of_the_lowest_empty_state_percent": {"U 5f": 96, "O 2p": 1, "U 6d": 1, "the rest": 2}}, "ground_state": {"method": "r²SCAN+rVV10", "program": "our DFT code", "energy_above_hull_meV_per_atom": 128, "magnetic_order": "none"}, "notes_on_the_results": {"notes": ["The remaining notes are on the crystal's structure and ground state.", "The ground state's band edges weren't searched for again with spin–orbit coupling, so its gap with that may be too wide."]}, "run_times": {"this_property": ["Our DFT code, r²SCAN+rVV10 single point with density of states (56 atoms, 48 k-points, 288-point k-mesh for the density of states): 2.5 min on 16 vCPUs (AMD EPYC)."]}}